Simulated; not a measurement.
{"subject": "Diffusion of one Os adatom on Re(0001)", "series": ["Adatoms on Re(0001), in which the adatom changes", "Os adatoms on metals' close-packed faces, in which the substrate's metal changes"], "substrate": "The cell has Re₆₄ and one adatom, in 11.01 × 11.01 Å at 60°, and is 22.2 Å high. It was cut from the hcp crystal (a = 2.752 Å in r²SCAN+rVV10, and r²SCAN+rVV10's c/a of 1.618), with close-packed rows along x, and its lowest 32 atoms are held. The clean slab was relaxed in each semilocal method, also from one random shake, which found nothing lower by over 0.02 eV. No other reconstruction was tried, whatever the real face does.", "method": {"r²SCAN+rVV10": "Plane-wave PAW in the DFT code, with a cutoff of 570 eV (the middle of a smooth one), 3 × 3 k-points centred on Γ, Gaussian smearing of 0.15 eV extrapolated to zero, and a dipole correction. Sites and saddles were run without spin, unless a test of each found a lower magnetic state. Each site and saddle is converged to 0.03 eV/Å on DFT's own forces, and each saddle's DFT curvature along its path is negative or nearly zero, unless a doubt says otherwise. Forces had an SCF tolerance of 1e-6 eV an atom, which is looser than the default. Each energy had the default, and the program's search for lower electronic states.", "PBEsol": "Converged in the same way at its own lattice constant (-0.0%), with a cutoff of 420 eV. Its points began at r²SCAN+rVV10's, and it had no search of its own for other sites or paths.", "RPBE": "Converged in the same way at its own lattice constant (+1.2%), with a cutoff of 420 eV. Its points began at r²SCAN+rVV10's, and it had no search of its own for other sites or paths.", "search": "The learned potential PET-MAD-S v1.6.0, corrected to this case's 14 r²SCAN+rVV10 points, proposed the structures. From 6 unlike places it found 2 sites and traced 2 paths between sites, and 1 exchange with one surface atom, of which DFT followed the lowest if it came within about 0.6 eV of the hops. Every energy here is DFT's, but which sites a saddle joins, and the stability of each point in other directions, rest on that corrected potential. An exchange that DFT didn't follow can still end far below the adatom's lowest site.", "left_out": "The energies have no zero-point or thermal part, and no spin–orbit coupling. The cell is neutral, and the surface has no defects but those named."}, "known_errors": ["Against 87 measured barriers on flat faces, mostly of metals, r²SCAN+rVV10's median error is 26% (0.08 eV), more often too high than too low, which misses our mark of 20%. Between cases that share an adatom or a substrate and differ by over 0.1 eV, it has the right order in 169 of 186 pairs, with a mean error of 47% of the mean difference. The measurements have errors too, and those of different laboratories sometimes differ severalfold. On the 67 that all three have, the median errors are 25% in r²SCAN+rVV10, 26% in PBEsol and 19% in RPBE.", "Against 26 measured adsorption energies of metal atoms, nearly all on metals, r²SCAN+rVV10's median error is 26% (0.53 eV; always guessing the measured median gives 15%), and it binds too strongly in 21. That misses our mark of 10%.", "A harder search from other starts, begun on another potential, was made for 24 random cases of this sort. It changed none of 31 barriers by over 0.03 eV, and 2 more had a value in only one of the searches. Rearranged structures are only met by chance, and it met one over 0.1 eV below the usual search's lowest in 1 of those cases. In one its lowest site was 1.6 eV (20%) higher.", "In 15 random cases on flat metals, two more layers with a finer k-mesh and more vacuum changed barriers by a mean of 0.01 eV (2% of their mean size) and at most 0.03 eV, and adsorption energies by a mean of 0.04 eV (1% or less of their mean size) and at most 0.14 eV. In 1 case the larger cell gave no barrier. In one more the two cells' lowest sites were unlike structures, 2.8 eV apart.", "In 11 random cases on flat metals, a wider cell changed barriers by a mean of 0.01 eV (3% of their mean size) and at most 0.07 eV, and adsorption energies by a mean of 0.04 eV (1% of their mean size) and at most 0.11 eV. In one more the two cells' lowest sites were unlike structures, 1.1 eV apart."], "meanings": "An adsorption energy is from the clean slab and the free atom, and is negative where the atom binds. A barrier for hopping is the highest saddle on the lowest route that was found from the adatom's lowest site to a copy of it, less that site's energy. A structure counts as rearranged, and not as a site, if an atom of the slab has left its place, or if the adatom lies over 2 Å below where it would touch the slab from above (by covalent radii).", "energies_eV": {"barrier for hopping, in the easiest direction": {"r²SCAN+rVV10": 0.613, "PBEsol": 0.629, "RPBE": 0.613}, "adsorption energy": {"r²SCAN+rVV10": -6.904, "PBEsol": -7.71, "RPBE": -6.231}}, "agreement_between_methods": ["The barrier for hopping spans 0.016 eV among these 3 methods, or 3% of their mean size.", "The adsorption energy spans 1.479 eV among these 3 methods, or 21% of their mean size.", "They agree on the sign of each energy that more than one of them gives."], "rates_per_second": {"about": "At 25, 100, 250 and 400 °C, for crossing one copy of that saddle from the site that its barrier counts from, by transition-state theory with no tunnelling or recrossing. Every method takes r²SCAN+rVV10's prefactors, which treat the adatom alone, on a held slab, as a quantum harmonic oscillator. The prefactors haven't been checked against measurements, and an error of 0.1 eV in a barrier changes a rate 49-fold at 25 °C and 5.6-fold at 400 °C.", "hopping, in the easiest direction": {"prefactor": "2.8e12, 2.8e12, 2.7e12, 2.7e12 (from vibrations of 3.1, 3.1 and 5.9 THz at the site, and 3.8 and 5.5 THz across the saddle)", "r²SCAN+rVV10": "1.2e2, 1.4e4, 3.4e6, 7.1e7", "PBEsol": "6.4e1, 8.8e3, 2.4e6, 5.4e7", "RPBE": "1.2e2, 1.4e4, 3.4e6, 7.1e7", "fastest_over_slowest": "1.9, 1.6, 1.4, 1.3"}}, "routes_in_r²SCAN+rVV10": {"barrier for hopping, in the easiest direction": "Routes of this height span the whole plane. On the corrected potential one of them has 2 moves, of 1.6 and 1.6 Å, and advances by (1.4, -2.4) Å."}, "sites_and_saddles_in_r²SCAN+rVV10": {"lowest site": {"place": "an hcp hollow (above an atom of the second layer)", "nearest_neighbours_A": "3 Re at 2.40", "height_over_the_clean_slab's_outermost_atom_A": 1.83, "most_displaced_atom_of_the_slab": "Re, by 0.14 Å", "adatom's_Bader_charge_e": -0.45, "adatom's_Hirshfeld_moment_muB": 0.0, "change_in_the_work_function_eV": -0.43, "atoms_around_the_adatom_A": "Os 0.00 0.00 0.00; Re -1.45 -0.84 -1.72; Re 1.45 -0.84 -1.72; Re 0.00 1.67 -1.72; Re 0.00 -3.18 -1.85; Re -2.75 1.59 -1.85; Re 2.75 1.59 -1.85; Re 0.00 0.00 -3.83"}, "saddle of the hop": {"energy_over_the_lowest_site_eV": 0.613, "place": "0.2 Å from a bridge", "nearest_neighbours_A": "2 Re at 2.34, 1 Re at 2.69", "height_over_the_clean_slab's_outermost_atom_A": 1.75, "most_displaced_atom_of_the_slab": "Re, by 0.24 Å", "adatom's_Bader_charge_e": -0.52, "adatom's_Hirshfeld_moment_muB": 0.0, "change_in_the_work_function_eV": -0.4, "adatom's_rough_share_of_the_motion_along_the_path": 0.88, "atoms_around_the_adatom_A": "Os 0.00 0.00 0.00; Re -0.62 -1.49 -1.70; Re 0.98 1.28 -1.70; Re -1.87 1.08 -1.60; Re 2.20 -1.27 -1.69; Re 0.84 -0.49 -3.77; Re -3.31 -1.28 -1.76; Re -0.55 3.50 -1.76; Re 3.64 1.10 -1.76; Re 0.87 -3.70 -1.76"}, "other site 1": {"energy_over_the_lowest_site_eV": 0.512, "place": "an fcc hollow (above no atom of the second layer)", "nearest_neighbours_A": "3 Re at 2.41", "height_over_the_clean_slab's_outermost_atom_A": 1.86, "most_displaced_atom_of_the_slab": "Re, by 0.16 Å", "adatom's_Bader_charge_e": -0.5, "adatom's_Hirshfeld_moment_muB": 0.0, "change_in_the_work_function_eV": -0.44, "atoms_around_the_adatom_A": "Os 0.00 0.00 0.00; Re 0.00 -1.68 -1.73; Re 1.45 0.84 -1.73; Re -1.45 0.84 -1.73; Re 2.76 -1.59 -1.86; Re -2.76 -1.59 -1.86; Re 0.00 3.19 -1.86"}}, "clean_surface": {"work_function_eV": {"r²SCAN+rVV10": 5.11, "PBEsol": 5.07, "RPBE": 4.8}, "top_layer's_d_band_centre_from_the_Fermi_level_eV": {"r²SCAN+rVV10": {"Re": -0.39}}}, "free_atom": {"moment_muB": {"r²SCAN+rVV10": 4.0, "PBEsol": 4.0, "RPBE": 4.0}}, "run_times": ["r²SCAN+rVV10 relaxation of a bulk metal in the DFT code (2 atoms): 15 s on 8 vCPUs (AMD EPYC).", "r²SCAN+rVV10 relaxation of a clean slab (64 atoms): 492 s on 16 vCPUs (AMD EPYC).", "search for sites and paths on the learned potential PET-MAD-S v1.6.0 (65 atoms): 129 s on 8 vCPUs (Intel Xeon).", "r²SCAN+rVV10 single points that steer the search in the DFT code, 2 runs (65 atoms): 21 to 25 s each on one H100.", "search for sites and paths on the learned potential PET-MAD-S v1.6.0, corrected to the DFT points so far, 3 runs (65 atoms): 66 to 238 s each on 8 vCPUs (AMD EPYC, Intel Xeon).", "r²SCAN+rVV10 points that settle a minimum, and its search for lower states, in the DFT code, 2 runs (65 atoms): 65 to 107 s each on one H100.", "r²SCAN+rVV10 points that settle a saddle, and its search for lower states, in the DFT code (65 atoms): 117 s on one H100.", "r²SCAN+rVV10 single point of a clean slab, with the search for lower states, in the DFT code (64 atoms): 41 s on one H100.", "r²SCAN+rVV10 states of a free atom in the DFT code (1 atoms): 363 s on 8 vCPUs (AMD EPYC).", "r²SCAN+rVV10 single points for the adatom's vibrations in the DFT code, 2 runs (65 atoms): 25 to 30 s each on one H100.", "PBEsol relaxation of a bulk metal in the DFT code (2 atoms): 9 s on 8 vCPUs (AMD EPYC).", "PBEsol relaxation of a clean slab, 2 runs (64 atoms): 19 to 189 s each on 16 vCPUs (AMD EPYC).", "PBEsol single point of a clean slab, with the search for lower states, in the DFT code (64 atoms): 184 s on 16 vCPUs (AMD EPYC).", "PBEsol states of a free atom in the DFT code (1 atoms): 23 s on 8 vCPUs (AMD EPYC).", "PBEsol points that settle a minimum, and its search for lower states, in the DFT code (65 atoms): 31 s on one H100.", "PBEsol points that settle a saddle, and its search for lower states, in the DFT code (65 atoms): 30 s on one H100.", "RPBE relaxation of a bulk metal in the DFT code (2 atoms): 8 s on 8 vCPUs (AMD EPYC).", "RPBE relaxation of a clean slab, 2 runs (64 atoms): 14 to 177 s each on 16 vCPUs (AMD EPYC).", "RPBE single point of a clean slab, with the search for lower states, in the DFT code (64 atoms): 188 s on 16 vCPUs (AMD EPYC).", "RPBE states of a free atom in the DFT code (1 atoms): 55 s on 8 vCPUs (AMD EPYC).", "RPBE points that settle a minimum, and its search for lower states, in the DFT code (65 atoms): 34 s on one H100.", "RPBE points that settle a saddle, and its search for lower states, in the DFT code (65 atoms): 32 s on one H100."]}